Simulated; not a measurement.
{"what": "The passage of one Cu atom through monolayer 1T-TiS₂ with no defect.", "series": ["Metals through monolayer 1T-TiS₂ with no defect (the metal changes)", "Cu through openings in monolayer 1T-TiS₂ (the opening changes)", "Cu through sheets with no defect (the sheet changes)"], "method": "Plane-wave PAW DFT in our DFT code, with a smooth cutoff about 450 eV, Gaussian smearing of 0.05 eV, a dipole correction and a search for lower electronic states at each minimum and top. Structures, and every value that names no other method, are from r²SCAN+rVV10 on a shifted 2×2 k-mesh, at its own lattice constant. The values of HSE06+rVV10, rev-vdW-DF2, RPBE are single points at those structures, and not their own minima or saddles. HSE06's rVV10 has our DFT code's own fitted damping. RPBE has no dispersion. Each value under energies includes the change that r²SCAN+rVV10 gave on a shifted 4×4 k-mesh. The periodic cell is neutral, with one guest, and the sheet free-standing, with no substrate, metal film or field. Energies are static, with no zero-point or thermal terms, and with collinear spin and no spin–orbit coupling.", "search": "The learned potential PET-MAD-S 1.6 proposed the structures: it dropped the atom on up to ten spots of each face (or of one, where they're alike) and put it at 16 random places in the sheet, all within 2.3 Å of the cell's middle, and relaxed 13 ways through, of which 1 had its minima relaxed in DFT. The minima and tops given here were then relaxed in r²SCAN+rVV10, with every atom free and the cell fixed, the tops by a climbing elastic band. The atom was also dropped on any of the usual sites that those lacked in r²SCAN+rVV10 itself. The path is the lowest over all those hops, which may be joined through copies by symmetry. Hops that looked far lower than the highest weren't climbed. No path was tried on which the atom stays behind in place of one of the sheet's, so a lower route may exist. The landings and the path were chosen on the coarser k-mesh. In choosing the deepest minimum, one more within 0.15 eV of the lowest was also compared on the finer one.", "lab_check": "The barriers are unchecked, as we found no measured one for a metal's passage through a known opening. Against related measurements, mostly on supported sheets or bulk crystals, r²SCAN+rVV10 missed two of our marks. Taking a top under the free atom's energy plus 0.3 eV as passable, it gave 4 of 5 reported outcomes (3 of them inferred with DFT's help), but not the only one that was blocked, Au at bilayer silica. For K on graphene it gave a binding 46% (0.46 eV) stronger, and a height just over 7% lower, than those on graphite, against marks of 25% and 7%. It met our marks on 6 bond lengths in graphene's holes (1.2% off on average; 4 are EXAFS fits of N-doped carbon powders) and on adatoms' sites and magnetism (5 of 6 right, but not Co's site).", "known_errors": "The search can miss a lower path or minimum. A second one, with other random starts and twice the effort, moved 5 of 58 random cases' barriers by over 0.1 eV: one down by 0.4 eV (53%), and four up by 8 to 14%. Another learned potential led DFT to a barrier over 0.1 eV lower in 2 of 27 (by 4 to 5%), and to such a deeper minimum in 1 of 28 (by 7% of its binding). Cells about twice as large moved 10 barriers by 0.05 eV on average (1.5% of their mean, but 45% of the smallest), and their binding energies by up to 7%, though the cases that depend most on the k-mesh weren't among them. In 4 cases VASP, on the same structures, differed by up to 0.02 eV in the barrier (at most 8%) and up to 0.13 eV in the binding energy (29% of that one).", "definitions": "A minimum counts if the guest has pulled none of the sheet's atoms from its place, or else only where no other was found. A landing is the lowest such one that an atom dropped from that side relaxed into, which can lie within the sheet, or at which the proposed paths stopped at over 1.9 Å from the middle on that side, if the way from there has the same top. A barrier is the path's top over that landing, so it leaves out the energy to get away again afterwards. The binding energy is the free atom's and the empty sheet's, less that of the deepest minimum that counts, which needn't lie on the path. A height is over the sheet's middle plane, as that lies about the atom. The solid metal is fcc Cu.", "empty_sheet": {"cell": "Ti16S32", "unstrained_lattice_constant_A": 3.411, "faces_are_alike": true, "widest_straight_channel_radius_to_the_nuclei_A": 1.14, "cell_moment_muB": {"r²SCAN+rVV10": 0.0, "HSE06+rVV10": 0.0, "rev-vdW-DF2": 0.0, "RPBE": 0.0}, "work_function_of_the_upper_face_eV": 5.98}, "free_atom_moment_muB": {"r²SCAN+rVV10": 1.0, "HSE06+rVV10": 1.0, "rev-vdW-DF2": 1.0, "RPBE": 1.0}, "energies": {"barrier_from_above_eV": {"r²SCAN+rVV10": 2.1, "HSE06+rVV10": 1.85, "rev-vdW-DF2": 1.99, "RPBE": 2.01}, "binding_energy_eV": {"r²SCAN+rVV10": 3.58, "HSE06+rVV10": 2.84, "rev-vdW-DF2": 3.11, "RPBE": 2.55}, "top_over_the_free_atom_eV": {"r²SCAN+rVV10": -1.48, "HSE06+rVV10": -0.98, "rev-vdW-DF2": -1.12, "RPBE": -0.55}, "deepest_minimum_over_the_solid_metal_eV": {"r²SCAN+rVV10": 0.56}, "top_over_the_solid_metal_eV": {"r²SCAN+rVV10": 2.65}}, "agreement": {"barrier_from_above": "The 4 functionals span 0.25 eV (12% of r²SCAN+rVV10's value), and agree on the sign.", "binding_energy": "The 4 functionals span 1.03 eV (29% of r²SCAN+rVV10's value), and agree on the sign.", "top_over_the_free_atom": "The 4 functionals span 0.93 eV (63% of r²SCAN+rVV10's value), and agree on the sign."}, "rates": {"about": "log₁₀ of the passages a second of an atom at the upper landing, by Arrhenius's law with an assumed, and not calculated, attempt frequency of 10¹³ per second. It leaves out getting away on the far side, and the atom's leaving by easier ways.", "at_100_C": {"r²SCAN+rVV10": -15.4, "HSE06+rVV10": -12.0, "rev-vdW-DF2": -13.9, "RPBE": -14.1, "spread_in_decades": 3.4}, "at_400_C": {"r²SCAN+rVV10": -2.7, "HSE06+rVV10": -0.9, "rev-vdW-DF2": -1.9, "RPBE": -2.0, "spread_in_decades": 1.9}}, "landing_from_above": {"height_A": 1.95, "nearest_neighbours_A": {"S": [2.16, 2.16, 2.16], "Ti": [2.84, 2.84, 2.85]}, "guest_hirshfeld_moment_muB": 0.0, "guest_bader_charge_e": 0.54, "largest_move_of_a_sheet_atom_A": 0.16, "cell_moment_muB": {"r²SCAN+rVV10": 0.0, "HSE06+rVV10": 0.0, "rev-vdW-DF2": 0.0, "RPBE": 0.0}, "work_function_of_the_upper_face_eV": 5.51}, "top_of_the_path": {"height_A": 0.0, "nearest_neighbours_A": {"S": [2.17, 2.17], "Ti": [2.4, 2.4, 2.86, 2.86]}, "guest_hirshfeld_moment_muB": 0.01, "guest_bader_charge_e": 0.34, "sheet_bonds_opened": ["S–Ti from 2.45 to 3.82 Å", "S–Ti from 2.45 to 3.82 Å"], "largest_move_of_a_sheet_atom_A": 0.87, "cell_moment_muB": {"r²SCAN+rVV10": 1.0, "HSE06+rVV10": 1.0, "rev-vdW-DF2": 1.0, "RPBE": 1.0}, "work_function_of_the_upper_face_eV": 5.8, "energy_of_bending_the_sheet_alone_eV": 2.51}, "path": {"about": "From above to below, in r²SCAN+rVV10, without the finer mesh. Energies count from the landing from above, and the images' include the smearing's entropy.", "steps": [{"minimum_eV": 0.0, "height_A": 1.95, "nearest_neighbours_A": {"S": [2.16, 2.16, 2.16], "Ti": [2.84, 2.84, 2.85]}}, {"hop": "climbed", "top_eV": 2.11, "images_height_A": [1.95, 1.65, 1.1, 0.61, 0.0, -0.6, -1.13, -1.65, -1.95], "images_eV": [0.0, 0.3, 0.85, 1.42, 2.12, 1.43, 0.82, 0.32, 0.0], "images_cell_moment_muB": [0.0, 0.0, 0.4, 1.0, 1.0, 1.0, 1.0, 0.0, 0.0]}, {"minimum_eV": 0.0, "height_A": -1.95, "nearest_neighbours_A": {"S": [2.16, 2.16, 2.16], "Ti": [2.84, 2.84, 2.85]}}]}, "structures": {"about": "Cartesian positions in Å, from r²SCAN+rVV10, of the guest and of 24 of the sheet's atoms about its way.", "cell": [[13.645, 0.0, 0.0], [-6.822, 11.817, 0.0], [0.0, 0.0, 17.0]], "empty": ["Ti -0.84 1.50 0.00", "S 0.86 0.50 1.41", "S -0.86 -0.50 -1.41", "S -0.86 3.44 1.41", "S -2.55 2.47 -1.41", "Ti 0.84 -1.50 0.00", "S 2.55 -2.47 1.41", "S 0.86 -3.44 -1.41", "Ti 2.54 1.45 0.00", "S 4.26 0.49 1.41", "S 2.56 -0.49 -1.41", "Ti 0.87 4.46 0.00", "S 2.56 3.45 1.41", "S 0.85 2.45 -1.41", "Ti 4.28 -1.45 0.00", "S 4.27 2.47 -1.41", "S -4.27 -2.47 1.41", "Ti -4.28 1.45 0.00", "S -2.56 0.49 1.41", "S -4.26 -0.49 -1.41", "Ti -0.87 -4.46 0.00", "Ti -2.54 -1.45 0.00", "S -0.85 -2.45 1.41", "S -2.56 -3.45 -1.41"], "landing_from_above": ["Cu -0.86 -0.49 2.02", "Ti -0.85 1.53 0.02", "S 0.96 0.56 1.49", "S -0.85 -0.49 -1.31", "S -0.86 3.47 1.43", "S -2.54 2.45 -1.40", "Ti 0.90 -1.51 0.02", "S 2.57 -2.47 1.42", "S 0.86 -3.43 -1.40", "Ti 2.60 1.50 -0.04", "S 4.28 0.50 1.39", "S 2.55 -0.51 -1.40", "Ti 0.86 4.45 -0.01", "S 2.57 3.46 1.39", "S 0.84 2.45 -1.40", "Ti 4.28 -1.48 -0.01", "S 4.27 2.46 -1.44", "S -4.29 -2.47 1.43", "Ti -4.31 1.50 -0.04", "S -2.67 0.56 1.49", "S -4.25 -0.50 -1.40", "Ti -0.86 -4.48 -0.04", "Ti -2.61 -1.50 0.02", "S -0.85 -2.58 1.49", "S -2.56 -3.43 -1.40"], "top_of_the_path": ["Cu 0.00 0.00 0.00", "Ti -1.01 2.08 0.62", "S 0.80 0.83 1.85", "S -0.80 -0.83 -1.84", "S -0.91 3.91 1.82", "S -2.46 2.54 -1.18", "Ti 1.01 -2.08 -0.62", "S 2.46 -2.54 1.18", "S 0.91 -3.91 -1.82", "Ti 2.40 1.52 0.33", "S 4.25 0.42 1.46", "S 2.51 -0.38 -1.37", "Ti 0.91 4.65 0.13", "S 2.59 3.58 1.57", "S 0.68 2.49 -1.05", "Ti 4.23 -1.44 -0.03", "S 4.17 2.43 -1.29", "S -4.17 -2.43 1.29", "Ti -4.23 1.44 0.03", "S -2.51 0.38 1.37", "S -4.25 -0.42 -1.46", "Ti -0.91 -4.65 -0.13", "Ti -2.40 -1.52 -0.32", "S -0.68 -2.49 1.05", "S -2.59 -3.58 -1.57"]}, "run_times": ["relaxation with r²SCAN+rVV10 in our DFT code (3 atoms): 6 s on 8 vCPUs (AMD EPYC).", "starting structures, relaxed by the learned potential PET-MAD-S 1.6 (48 atoms): 31 s on 4 vCPUs (AMD EPYC).", "r²SCAN+rVV10 relaxations in our DFT code, with searches for lower electronic states, 7 runs (48 to 49 atoms): 81 to 167 s each on 16 vCPUs (AMD EPYC).", "a search for resting places and paths, by the learned potential PET-MAD-S 1.6 (49 atoms): 399 s on 8 vCPUs (AMD EPYC).", "r²SCAN+rVV10 climbing elastic band in our DFT code, with a search for lower electronic states at its top, 2 runs (49 atoms): 341 to 1,049 s each on 16 vCPUs (AMD EPYC).", "single points in our DFT code, with searches for lower electronic states, by r²SCAN+rVV10, rev-vdW-DF2, RPBE, 5 runs (1 to 49 atoms): 31 to 1,454 s each on 16 vCPUs (AMD EPYC, Intel Xeon).", "HSE06+rVV10 single point in our DFT code, started from r²SCAN+rVV10's, with searches for lower electronic states, 4 runs (1 to 49 atoms): 22 to 90 s each on one H200.", "single points in our DFT code, with searches for lower electronic states, by r²SCAN+rVV10 (48 atoms): 89 s on 16 vCPUs (AMD EPYC).", "r²SCAN+rVV10 relaxation of the solid metal in our DFT code (1 atoms): 8 s on 8 vCPUs (AMD EPYC)."]}